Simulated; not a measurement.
{"formula": "Sr2PdGaN", "space_group": "P2_1/m", "property": "optical response and colour of a metal", "method": {"name": "r²SCAN", "program": "dft", "known_error": "In our tests on 21 metals, its reflectance near 633 nm missed the measured one by 4 percentage points in the median, but by 19 to 28 in copper, TiN and AuAl₂, and in an earlier test by 38 in VN."}, "notes": ["The spectrum is that of independent particles, without local fields or spin–orbit coupling. The free electrons' damping isn't calculated, but taken as 0.1 eV. The transitions between bands are smeared by 0.1 eV, and their lifetimes, which would smooth peaks and dips, are left out.", "A reflectance is a flat surface's at normal incidence, and the colour is that of its mirror reflection in daylight. They and ε are means over polarisations. The film is free-standing and has that mean ε, and the sunlight is AM1.5G. The sphere is far smaller than the wavelength, and a value for a range is a mean over photon energy.", "The lowest plasmon is taken as the first energy at which ε₁ rises through zero with an ε₂ under 2, or under 5 if that zero is sharp. The strongest peak of energy loss can lie far higher. Over 8 eV ε₁ often grazes zero, so the plasmon can be many eV wide, and another zero could have counted. Its energy hasn't been tested against measurement."], "values": {"unscreened_plasma_energy_of_free_electrons_eV": 2.74, "least_unscreened_plasma_energy_over_polarisations_eV": 1.65, "polarisation_of_plasmon_and_onset": "in the direction in which the crystal conducts best", "lowest_plasmon_eV": 10.42, "interband_onset_eV": null, "reflectance_percent": {"450 nm": 30, "550 nm": 30, "633 nm": 42, "650 nm": 42}, "permittivity_at_633_nm": {"ε1": 3.1, "ε2": 2.9}, "interband_ε2": {"0.5 eV": 53, "0.75 eV": 29, "1 eV": 10, "1.25 eV": 5.6, "1.5 eV": 3.8, "2 eV": 3.0, "3 eV": 7.1, "5 eV": 3.3}, "colour_CIELAB": {"L*": 65, "a*": 9, "b*": 5, "C*": 10}, "sunlight_absorbed_by_an_opaque_piece_percent": 52, "daylight_through_a_10_nm_film_percent": 57, "width_of_hyperbolic_range_eV": 0.55, "absorption_of_a_small_sphere_in_water_um2_per_um3": {"400 to 700 nm": 26, "700 to 1350 nm": 11}, "mean_interband_ε2_from_800_to_2500_nm": 17}, "structure": {"cell": {"a": 6.89, "b": 4.016, "c": 8.807, "beta": 109.5}, "sites": [["Sr", "2e", 0.1805, 0.25, 0.3734], ["Sr", "2e", 0.2053, 0.25, 0.9665], ["Pd", "2e", 0.6817, 0.25, 0.308], ["Ga", "2e", 0.527, 0.25, 0.7433], ["N", "2e", 0.817, 0.25, 0.8331]], "relaxed_in": "r²SCAN", "starting_structure": "a calculated one from the Alexandria database"}, "ground_state": {"method": "r²SCAN", "program": "dft", "energy_above_hull_meV_per_atom": 48, "magnetic_order": "none"}, "notes_on_the_results": {"notes": ["The free electrons' plasma energy is 2.74 eV (4.1 along b, 1.7 nearly perpendicular to the bc plane and 1.6 at 7° from c). The plasmon is given for light polarised in the direction in which the crystal conducts best. That polarisation's ε₁ first rises through zero at 2.31 eV, but with an ε₂ of 2.2 that is too damped to count as a plasmon. With such a loss a zero counts only if its width is under a fifth of its energy, and this one's width is 0.81 eV. The lowest zero that is sharp, or has little loss, is the plasmon at 10.42 eV.", "Up to 8 eV, the mean ε₂ of the transitions between bands has a local peak of 8.2 at 2.6 eV. For light polarised in the direction in which the crystal conducts best, the ε₂ of the transitions between bands is already over 1 at 0.3 eV, the lowest energy that is looked at, so no onset is given. A clear window, in which it stays under 1 just above the plasmon, is looked for only where the plasmon lies under 5 eV.", "At 633 nm, by axis, ε is −4.0 + 1.3i along b, 3.9 + 3.6i nearly perpendicular to the ab plane and 9.4 + 3.9i at 9° from a. Depending on the polarisation, the reflectance runs from 19 to 78%, a contrast of 59 points.", "Between 0.5 and 5 eV, a small sphere of it in water absorbs with its most prominent peak at 2.00 eV, where its cross-section for each volume is 61 μm² per μm³ and ε is −3.4 + 1.3i for the polarisation that absorbs most. The sphere's plasmon needs ε₁ near −3.5 and a small ε₂.", "From 1.61 eV to 2.16 eV the crystal is hyperbolic: ε₁ is negative for one polarisation and positive for another, and in both larger in size than ε₂. The loss matters least at 1.96 eV, where ε is −4.0 + 1.3i along b and 9.4 + 3.9i at 9° from a. Its lower end is set by the positive ε₁, and just beyond it ε is 3.3 + 3.5i at 13° from a. Its upper end is set by the negative ε₁, and just beyond it ε is −1.3 + 1.4i along b."]}, "run_times": {"this_property": ["r²SCAN single point with independent-particle optics (10 atoms, 270 k-points, 152 bands, k·p interpolation between the k-points): 1.8 min on 16 vCPUs (Intel Xeon)."]}}